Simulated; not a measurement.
{"formula": "InGa7As8", "space_group": "F-43m", "property": "surface energy and band edges", "of": {"face": "(1 1 0)", "terminations": ["Ga4As4, with InGa3As4 at 2.02 Å beneath it as cut", "InGa3As4, with Ga4As4 at 2.02 Å beneath it as cut"]}, "method": {"name": "r²SCAN on a slab, with HSE06 for the band edges that are marked so", "program": "dft", "known_error": "In our tests on ten faces, ionisation energies were on average 0.4 eV off in HSE06 and 0.8 in r²SCAN, and up to 1.1 and 1.7 too low (MgO), and seven faces' affinities 0.3 and 0.4 eV off on average, and up to 0.9 and 1.2; the surface energy is untested."}, "notes": ["The cut breaks 7.6 Ga–As (2.45 to 2.48 Å) and 1.1 In–As (2.57 Å) bonds per nm², for the two new faces together.", "The slab's two sides differ, so its energy and stress are their means, and any pair of numbers is in the order of the terminations.", "The slab is bare and stoichiometric. A learned potential (PET-OMat) chose its cut and starting positions, from which r²SCAN relaxed it, with its middle held. A reconstruction may have been missed."], "structure": {"cell": {"a": 11.448}, "sites": [["In", "4a", 0, 0, 0], ["Ga", "4b", 0.5, 0.5, 0.5], ["Ga", "24g", 0.0001, 0.25, 0.25], ["As", "16e", 0.1298, 0.1298, 0.1298], ["As", "16e", 0.625, 0.625, 0.625]], "relaxed_in": "r²SCAN", "starting_structure": "an ordered model of a disordered alloy, made by putting other elements into a structure from the Materials Project or the Crystallography Open Database and relaxing it with the learned potential PET-OMat", "slab": {"atoms": 80, "thickness_A": 20.2, "surface_cell": {"a": 8.09, "b": 11.45, "gamma": 90.0}}}, "values": {"mean_surface_energy_J_per_m2": 0.67, "ionisation_energy_eV": [5.12, 5.05], "electron_affinity_eV": [4.44, 4.37], "ionisation_energy_hse06_eV": [5.29, 5.22], "electron_affinity_hse06_eV": [4.24, 4.17], "mean_tensile_surface_stress_averaged_over_directions_N_per_m": 0.6, "outer_atoms_move_out_from_slab_middle_A": [{"As": {"least": 0.15, "greatest": 0.35}, "Ga": -0.46}, {"In": -0.29, "Ga": -0.49, "As": {"least": 0.14, "greatest": 0.28}}]}, "ground_state": {"method": "r²SCAN", "program": "dft", "energy_above_hull_meV_per_atom": 14, "magnetic_order": "none"}, "notes_on_the_results": {"notes": ["The remaining notes are on the crystal's structure and ground state.", "At its size, the gap in r²SCAN is typically 20 to 40% too narrow, by our tests, and can be under half the real one."]}, "run_times": {"this_property": ["The learned potential PET-OMat, first guess at the structure, which DFT may not use (16 atoms): 10 s on 4 vCPUs (AMD EPYC).", "The learned potential PET-OMat, screening and relaxations of candidate slabs, 4 runs (at most 128 atoms): from 40 s (1 face) to 3.7 min (7 faces) on 16 vCPUs, summing to 8.0 min.", "r²SCAN single point, 14 runs: from 21 s (32 atoms, 16 k-points, cell with vacuum) to 11 min (160 atoms, 16 k-points, cell with vacuum) on 16 vCPUs (AMD EPYC), summing to 35 min.", "r²SCAN single point, 7 runs: from 29 s (32 atoms, 4 k-points, cell with vacuum) to 3.1 min (16 atoms, 490 k-points) on 4 vCPUs (AMD EPYC), summing to 8.4 min.", "r²SCAN relaxation in a fixed cell, 4 runs (cell with vacuum): from 17 s (32 atoms, 9 k-points, 4 steps) to 1.9 min (80 atoms, 6 k-points, 5 steps) on 16 vCPUs (AMD EPYC), summing to 3.6 min.", "r²SCAN single point with band energies, 2 runs (cell with vacuum): 44 s (48 atoms, 16 k-points, bands at 11 k-points) and 3.8 min (80 atoms, 12 k-points, bands at 14 k-points) on 16 vCPUs (AMD EPYC).", "r²SCAN single point with band energies (16 atoms, 4×4×4 k-mesh, bands at 1 k-point): 16 s on 4 vCPUs (AMD EPYC).", "HSE06 single point (16 atoms, 4×4×4 k-mesh): 41 s on 16 vCPUs (AMD EPYC).", "HSE06 single point, 2 runs (4 k-points, cell with vacuum): 7.5 min (32 atoms) and 37 min (48 atoms) on 16 vCPUs (AMD EPYC).", "Together these used 26 vCPU-hours.", "These runs were for 5 cuts of its faces together."]}}